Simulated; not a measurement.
{"formula": "La2Ga4O9", "space_group": "Pbam", "property": "effective masses", "method": {"name": "r²SCAN without spin–orbit coupling or phonons, as the bare bands' conductivity masses, averaged over each edge's carriers at 300 K", "program": "The DFT code and BoltzTraP2 26.3.1", "known_error": "We have no test on bands as narrow as its holes', whose masses depend strongly on the functional, and whose real carriers often hop as small polarons, while in our tests the electrons' masses of 12 semiconductors were 8% off HSE06's."}, "notes": ["A carrier's mass is the harmonic mean over directions.", "The distance to the next band is the least at one k-point, among the states within 0.1 eV of the edge.", "Values are capped at 50 mₑ. A heavier mass is only rough, and the interpolation's noise can make it far too light.", "Coordinates of k are in the reciprocal axes of the conventional cell.", "The remaining notes are on the crystal's structure and ground state.", "The gap in r²SCAN is typically 20 to 30% too narrow, by our tests."], "structure": {"cell": {"a": 7.746, "b": 8.692, "c": 5.875}, "sites": [["La", "4g", 0.152, 0.318, 0], ["Ga", "4e", 0, 0, 0.256], ["Ga", "4h", 0.1404, 0.6656, 0.5], ["O", "2d", 0, 0.5, 0.5], ["O", "4g", 0.1615, 0.0493, 0], ["O", "4h", 0.1449, 0.0744, 0.5], ["O", "8i", 0.1021, 0.7796, 0.24]], "relaxed_in": "r²SCAN", "starting_structure": "a calculated one from the Alexandria database"}, "values": {"electron_mass_mₑ": 0.4, "electron_masses_by_direction_mₑ": {"along c": 0.39, "along b": 0.4, "along a": 0.41}, "electron_density_of_states_mass_mₑ": 0.39, "effective_density_of_conduction_states_at_300_K_per_cm3": 6.1e+18, "conduction_bottom_at": "Γ", "distance_to_the_next_conduction_band_eV": 0.71, "hole_mass_mₑ": 14, "hole_masses_by_direction_mₑ": {"along a": 6.5, "along b": 26, "along c": "over 50"}, "hole_density_of_states_mass_mₑ": 17, "effective_density_of_valence_states_at_300_K_per_cm3": 1.8e+21, "valence_top_at": "zone-boundary point k = (0, 0, 0.5)", "distance_to_the_next_valence_band_eV": 0.0}, "ground_state": {"method": "r²SCAN", "program": "dft", "energy_above_hull_meV_per_atom": 93, "magnetic_order": "none"}, "notes_on_the_results": {"notes": ["Holes, whose edge lies at the zone-boundary point k = (0, 0, 0.5): 6.46 mₑ along a, 26.2 along b and 57 along c, with a harmonic mean of 14.2. Their density-of-states mass, with all bands and valleys, is 17.0 mₑ. At the edge's own wavevector, the next band lies 0.10 eV lower. Among the states within 0.1 eV of the edge, that vertical distance falls to zero.", "The interpolation failed our checks on a uniform k-mesh of 144 points, so these masses are from one of 400, with any finer points near the band edges."]}, "run_times": {"this_property": ["r²SCAN single point with band energies, 12 runs (30 atoms, 24 k-points): from 10 s (bands at 29 k-points) to 96 s (bands at 477 k-points) on 16 vCPUs (AMD EPYC), summing to 8.9 min.", "r²SCAN single point with band energies, 2 runs (30 atoms, 24 k-points, bands at 1 k-point): 13 to 16 s each on 4 vCPUs (AMD EPYC).", "BoltzTraP2, band interpolation and Boltzmann transport (30 atoms, 8 bands, 343 irreducible k-points): 10 s on 4 vCPUs (Intel Xeon).", "BoltzTraP2, band interpolation and Boltzmann transport (30 atoms, 8 bands, 1,359 irreducible k-points): 51 s on 32 vCPUs (Intel Xeon).", "Together these used 2.9 vCPU-hours."]}}